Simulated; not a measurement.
{"reaction": "[CrO₂(OH)₂] + H₂O₂ ⇌ [CrO₂(O₂)(H₂O)] + H₂O", "what": "Exchange of hydroxide, oxide or water for H₂O₂, to give Cr(VI) with 1 × peroxide, at a net charge of 0", "ligand": {"name": "peroxide", "as_a_neutral_molecule": "H₂O₂", "SMILES_without_its_movable_protons,_and_with_its_donors_numbered": "[O-:1][O-:2]"}, "about": "An equilibrium in water at 25 °C and infinite dilution, of the sort that decides what wet etches, cleans and polishes dissolve and keep in solution. A complex here has one central atom, and is given in its lowest form found, with whatever number of bound waters that has. Ions and ligands are crossed to fill series, so many of these species would really precipitate, polymerise or react further, or form too slowly to be seen, and none of that is considered.", "series": ["Exchange of hydroxide, oxide or water for H₂O₂, to give M(VI) with 1 × peroxide, at a net charge of 0", "Exchange of hydroxide, oxide or water for L, with a charge of 0, to give Cr(VI) with 1 × L, at a net charge of 0", "Exchange of hydroxide, oxide or water for H₂O₂, to give Cr(VI) with n × peroxide, at a net charge of 0", "Exchange of hydroxide, oxide or water for H₂O₂, to give Cr(VI) with 1 × peroxide, at a net charge of q"], "method": {"solvent": "There are two models of the water, both inside a continuum. The fuller one gives each solute 12 explicit outer waters, beyond any that are bound to its centre. The other has no outer waters. The continuum has no hydrogen bonds, and hydrates small or highly charged ions too weakly, so without outer waters a reaction that neutralises charge is often too favourable by many powers of ten.", "structures": "The learned potential OrbMol-v2, with a cheap continuum and corrections from DFT, searched the number of bound waters, the donors, the protons' places, the shape and the conformation. The lowest forms were then relaxed in B3LYP-D4 by PySCF, in C-PCM water with SMD's radii, with def2-SVP on H to F, def2-TZVP on heavier atoms (less the main groups' f functions), and diffuse functions on N, chalcogens and halogens. They were ranked by their free energy in ωB97M-V, the main method, less 8 kJ/mol for each bound water, which is our estimate of its gain from outer waters. The lowest was given outer waters, as were any close second and any likely form with one or two more bound waters, which may last only among outer ones. The lowest of those was then taken, by that method and the potential's vibrations, or by DFT's own where those were in doubt. It's used in every method. The model with no outer waters uses the form from which that cluster was begun, which needn't be its own lowest. Except under its clusters, a species is described below as it is with no outer waters.", "outer_waters": "The learned potential searched about 250 arrangements of the outer waters on that form, and B3LYP-D4 relaxed the whole of the likeliest cluster in which the solute keeps its protons and ligands. Its vibrations are from one-sided differences of DFT's forces, less the potential's estimate of their anharmonic error. A solute X has the chemical potential of X(H₂O)₁₂, less that of (H₂O)₁₂ at a twelfth of the liquid's concentration. One minimum so stands for the liquid's many arrangements. Bound waters may come off as it relaxes, which leaves more than 12 outer ones, and those further ones are subtracted at water's own chemical potential. The solute's conformation isn't searched again among the waters, so it may keep an inner hydrogen bond that they would really open. A free ligand, or an ion with only water's ligands, usually has the mean of two or three independent searches. Any CCSD(T) value with outer waters is ωB97M-V's, plus what CCSD(T) changes in the reaction without them, in which each proton is for this counted as H₃O⁺ less H₂O. There is none if a species has another form among the waters.", "free_energies": "All methods share the terms for nuclear motion: a rigid rotor with B3LYP-D4's unscaled harmonic vibrations, from differences of its forces, with Grimme's free-rotor entropy for modes under about 100 cm⁻¹. Small imaginary wavenumbers, which waters' nearly free turns often give, count as real. The terms include the spin's multiplicity and the symmetry number, which for a complex and its clusters is that of its donors on the nearest ideal polyhedron, halved if it's chiral and its ligand isn't. A linear complex has the whole molecule's, if that is larger. Other forms, conformers and orbital degeneracy aren't counted. Solutes are at 1 mol/L, and water is the pure liquid.", "stand_ins": "So it searched again, with a closed-shell element standing in for the centre, for the outer waters of [CrO₂(OH)₂], and for the outer waters of [CrO₂(O₂)(H₂O)]. DFT relaxed both results with the real element, and the second was taken if it was clearly lower or a new form.", "energies": "Final energies are single points by PySCF, in the def2-TZVPD basis with density fitting, in SMD's continuum of water at 25 °C, with SMD18's radii for Br and I and at least 2 Å for each metal. Elements past Kr have def2's scalar-relativistic core potentials, and there is no other relativity, no spin–orbit coupling and no counterpoise correction. The second continuum is C-PCM, with 1.2 times the van der Waals radii (1.32 Å for H, and at least 2.4 Å for metals) and no surface tensions. The values in a vacuum are on the same structures. There most ions with two or more negative charges don't bind their last electrons, which only the basis holds in. CCSD(T) is a composite estimate of its basis limit in a vacuum, with ωB97M-V's solvation energy added: Hartree–Fock in quadruple zeta, MP2's correlation extrapolated from triple and quadruple zeta (both by PySCF), and Psi4's DLPNO-CCSD(T) less its local MP2 in triple zeta, with its normal cut-offs, but for a tight one on pairs and looser ones on triples. The bases are jun-cc-pV(n+d)Z for H, B to F and Al to Cl, cc-pwCVnZ for the d block, and aug-cc-pwCVnZ less its highest diffuse shell for the heavier p block, with core potentials from Cu on. The d block's outer cores and the heavier p block's d shells are correlated, and other cores are frozen. On 14 small reactions of ours, the local approximation was 0.014 eV (0.6% of their mean size) from canonical CCSD(T) on average, and at most 0.04 eV (3%), and bound every complex a little too weakly. The local approximation can err more for a metal's oxo ions than for other species. On seven such reactions it was within 0.04 eV of canonical CCSD(T) for four, and off by 1.0, 2.2 and 2.3 powers of ten for the rest, the last being for HMnO₄'s pKa with no outer waters, which it puts at −2.0 against the canonical −4.3 (about 50% off).", "water": "With outer waters, a water molecule's chemical potential is the step from (H₂O)₁₂ to (H₂O)₁₃, by the means of about 16 searches of each. Without them, it's that of one molecule in the continuum, at 55.34 mol/L.", "properties": "Charges, spins and Wiberg's bond orders are of ωB97M-V's orbitals in SMD, in intrinsic atomic orbitals that are built on the free atoms' Hartree–Fock orbitals. The frontier levels are that calculation's too, where the lowest empty one is often a diffuse state, and the dipole is about the centre of mass.", "tests": "Of 464 species that were searched again with twice the starts, 13 came out over 14 kJ/mol lower with outer waters, which is 2.5 powers of ten in a constant, and 13 as much higher. The largest fall was 25 kJ/mol. Of 925 searches of outer waters on ions that had several, 1 ended over 25 kJ/mol above their middle one, or the lower of two. Such a stray is left out, but wouldn't be noticed in a complex with a ligand, which nearly always has only one. In 189 reactions with no outer waters, ωB97M-V/def2-QZVPPD was 2.9 kJ/mol from the main method on average (4.2% of their free energies' mean size). In 189 reactions with no outer waters, ωB97M-V by Psi4 was 0.9 kJ/mol from the main method on average (1.3% of their free energies' mean size).", "runs": "The runs below include those on rival forms, whose warnings needn't apply to the forms that are used."}, "doubts": ["Some of these results are doubtful; see the notes after them."], "results": [{"model": "with 12 outer waters", "equation": "[CrO₂(OH)₂] + H₂O₂ ⇌ [CrO₂(O₂)(H₂O)] + H₂O", "known_error": "We found too few measured constants of this sort to check it. As a rough guide, this is the check of our binding constants. Against 553 binding constants that were measured, or follow from measured constants, ωB97M-V's values with 12 outer waters were 2.5 powers of ten off on average (50% of their mean size), with a mean error of +1.8.", "scatter": "Independent searches of one solute's outer waters scatter by about 6 kJ/mol, which here is a standard deviation of about 1.4 in the value.", "log₁₀ K of exchange": {"ωB97M-V": 6.4, "PBE0-D3(BJ)": 7.0, "r²SCAN-D4": 7.1, "CCSD(T)": 10.6}, "agreement": "The 4 methods agree in sign, and span 4.2, or 66% of ωB97M-V's value. They share the structures and the model of the water, whose errors aren't in that spread."}, {"model": "with no outer waters", "equation": "[CrO₂(OH)₂] + H₂O₂ ⇌ [CrO₂(O₂)(H₂O)] + H₂O", "known_error": "We found too few measured constants of this sort to check it. As a rough guide, this is the check of our binding constants. Against 553 binding constants that were measured, or follow from measured constants, ωB97M-V's values with no outer waters were 9.3 powers of ten off on average (185% of their mean size), with a mean error of +9.3.", "log₁₀ K of exchange": {"ωB97M-V": 2.4, "PBE0-D3(BJ)": 1.8, "r²SCAN-D4": 3.0, "LC-ωPBE-D3(BJ)": 2.5, "CCSD(T)": 6.7}, "agreement": "The 5 methods agree in sign, and span 4.9, or 204% of ωB97M-V's value. They share the structures and the model of the water, whose errors aren't in that spread.", "in_another_continuum": {"ωB97M-V in C-PCM": 1.8}}], "free_energy's_parts_kJ_per_mol": {"ωB97M-V energy in a vacuum": 3.6, "ωB97M-V SMD solvation": -31.8, "B3LYP-D4 nuclear motion, with spin and symmetry": 14.2, "total with no outer waters": -14.0, "ωB97M-V change to the model with outer waters": -22.4, "total with 12 outer waters": -36.4}, "species": [{"species": "[CrO₂(OH)₂]", "spin": "singlet", "coordination_number": 4, "shape": "tetrahedral", "bonds_to_the_centre": [{"donor": "O", "B3LYP-D4_lengths_Å": [1.563, 1.567], "ωB97M-V_bond_orders": [1.8, 1.78]}, {"donor": "OH", "B3LYP-D4_lengths_Å": [1.745, 1.745], "ωB97M-V_bond_orders": [0.86, 0.86]}], "ωB97M-V_charges_e": {"Cr": 1.5, "OH, on average": -0.29, "O, on average": -0.46}, "most_positive_proton": {"on": "O", "ωB97M-V_charge_e": 0.434, "B3LYP-D4_bond_length_Å": 0.977}, "ωB97M-V_levels_eV": {"highest filled": -11.631, "lowest empty": -1.457}, "ωB97M-V_dipole_D": 4.9, "ωB97M-V_SMD_solvation_energy_kJ_per_mol": -52.8, "CCSD_T1_diagnostic": 0.0364, "B3LYP-D4_zero_point_energy_kJ_per_mol": 88.1, "symmetry_number": 2, "searched": {"relaxations by the learned potential": 264, "constitutions ranked by DFT": 10, "forms that DFT began to relax": 7}, "its_clusters_with_outer_waters": [{"hydrogen_bonds_given_to_the_outer_waters": 2, "hydrogen_bonds_taken_from_them": 3, "ωB97M-V_charge_on_them_e": 0.17, "B3LYP-D4_bonds_to_the_centre_Å": {"O": [1.57, 1.574], "OH": [1.712, 1.745]}, "ωB97M-V_chemical_potential_less_that_with_no_outer_waters_kJ_per_mol": 12.2}, {"hydrogen_bonds_given_to_the_outer_waters": 2, "hydrogen_bonds_taken_from_them": 3, "ωB97M-V_charge_on_them_e": 0.18, "B3LYP-D4_bonds_to_the_centre_Å": {"O": [1.571, 1.579], "OH": [1.722, 1.729]}, "ωB97M-V_chemical_potential_less_that_with_no_outer_waters_kJ_per_mol": 8.1}]}, {"species": "H₂O₂", "spin": "singlet", "the_ligands'_movable_protons_are_on": {"O": 2}, "most_positive_proton": {"on": "O", "ωB97M-V_charge_e": 0.427, "B3LYP-D4_bond_length_Å": 0.975}, "ωB97M-V_most_negative_donor's_charge_e": -0.43, "ωB97M-V_levels_eV": {"highest filled": -11.226, "lowest empty": 1.436}, "ωB97M-V_dipole_D": 2.77, "ωB97M-V_SMD_solvation_energy_kJ_per_mol": -37.8, "CCSD_T1_diagnostic": 0.012, "B3LYP-D4_zero_point_energy_kJ_per_mol": 68.7, "symmetry_number": 2, "searched": {"relaxations by the learned potential": 88, "constitutions ranked by DFT": 1, "forms that DFT began to relax": 1}, "its_clusters_with_outer_waters": [{"hydrogen_bonds_given_to_the_outer_waters": 2, "hydrogen_bonds_taken_from_them": 3, "ωB97M-V_charge_on_them_e": 0.06, "ωB97M-V_chemical_potential_less_that_with_no_outer_waters_kJ_per_mol": 17.4}, {"hydrogen_bonds_given_to_the_outer_waters": 2, "hydrogen_bonds_taken_from_them": 3, "ωB97M-V_charge_on_them_e": 0.05, "ωB97M-V_chemical_potential_less_that_with_no_outer_waters_kJ_per_mol": 14.0}, {"hydrogen_bonds_given_to_the_outer_waters": 2, "hydrogen_bonds_taken_from_them": 3, "ωB97M-V_charge_on_them_e": 0.04, "ωB97M-V_chemical_potential_less_that_with_no_outer_waters_kJ_per_mol": 11.1}]}, {"species": "[CrO₂(O₂)(H₂O)]", "spin": "singlet", "coordination_number": 5, "shape": "irregular, and nearest to trigonal bipyramidal", "bonds_to_the_centre": [{"donor": "O of O₂", "B3LYP-D4_lengths_Å": [1.793, 1.843], "ωB97M-V_bond_orders": [0.74, 0.65]}, {"donor": "O", "B3LYP-D4_lengths_Å": [1.571, 1.573], "ωB97M-V_bond_orders": [1.79, 1.78]}, {"donor": "H₂O", "B3LYP-D4_lengths_Å": [1.987], "ωB97M-V_bond_orders": [0.34]}], "ωB97M-V_charges_e": {"Cr": 1.43, "O₂": -0.72, "H₂O": 0.25, "O, on average": -0.48}, "most_positive_proton": {"on": "O", "ωB97M-V_charge_e": 0.46, "B3LYP-D4_bond_length_Å": 0.976}, "ωB97M-V_levels_eV": {"highest filled": -10.055, "lowest empty": -1.211}, "ωB97M-V_dipole_D": 7.68, "ωB97M-V_SMD_solvation_energy_kJ_per_mol": -91.6, "CCSD_T1_diagnostic": 0.032, "B3LYP-D4_zero_point_energy_kJ_per_mol": 101.4, "symmetry_number": 1, "searched": {"relaxations by the learned potential": 132, "constitutions ranked by DFT": 12, "forms that DFT began to relax": 6}, "other_forms": [{"form": "[CrO₂(O₂)(H₂O)₂]", "spin": "singlet", "shape": "trigonal prismatic", "donors": {"O of O₂": 2, "H₂O": 2, "O": 2}, "free_energy_above_it_with_no_outer_waters_kJ_per_mol": {"ωB97M-V": 35.5, "PBE0-D3(BJ)": 32.3, "r²SCAN-D4": 16.6, "LC-ωPBE-D3(BJ)": 42.4}}], "B3LYP-D4_harmonic_wavenumbers_cm⁻¹": "158 187 240 252 280 287 363 450 572 594 638 823 984 1032 1047 1604 3686 3758", "B3LYP-D4_atoms_Å": "Cr 0.000 0.000 0.000; O -1.498 -0.181 -1.058; O -0.366 -0.882 -1.517; O -1.220 1.086 1.132; O 1.122 1.060 -0.292; O 0.419 -1.027 1.115; H -1.731 1.765 0.652; H -0.786 1.538 1.879", "its_clusters_with_outer_waters": [{"hydrogen_bonds_given_to_the_outer_waters": 2, "hydrogen_bonds_taken_from_them": 4, "ωB97M-V_charge_on_them_e": 0.18, "B3LYP-D4_bonds_to_the_centre_Å": {"O of O₂": [1.801, 1.864], "O": [1.571, 1.576], "H₂O": [1.912]}, "ωB97M-V_chemical_potential_less_that_with_no_outer_waters_kJ_per_mol": -7.1}], "the_first_cluster's_B3LYP-D4_atoms_Å": "Cr 0.000 0.000 0.000; O -1.070 0.065 -1.525; O 0.220 -0.478 -1.723; O -1.534 0.694 0.905; O 1.067 1.109 0.316; O 0.220 -1.293 0.875; H -2.127 1.419 0.459; H -1.329 0.954 1.905; O -3.126 -1.688 -2.390; H -3.784 -1.708 -1.659; H -2.371 -1.190 -2.018; O -1.065 1.127 3.328; H -1.013 0.179 3.598; H -1.912 1.467 3.725; O -3.404 2.114 4.275; H -4.076 1.419 4.345; H -3.706 2.694 3.528; O -3.119 2.424 -0.031; H -2.776 3.054 -0.722; H -3.902 1.966 -0.435; O -2.255 4.070 -1.990; H -1.408 4.504 -1.807; H -2.046 3.348 -2.640; O -1.797 1.915 -3.566; H -1.376 1.361 -2.880; H -2.685 1.492 -3.675; O -1.082 -1.654 3.594; H -1.923 -1.673 3.090; H -0.407 -1.814 2.913; O -4.205 0.568 -3.660; H -3.842 -0.293 -3.346; H -4.678 0.897 -2.866; O -3.384 -1.189 1.914; H -2.770 -0.564 1.472; H -3.890 -0.633 2.528; O -4.973 -1.459 -0.303; H -4.468 -1.456 0.548; H -5.712 -2.073 -0.179; O -5.254 1.133 -1.109; H -6.121 1.506 -0.889; H -5.266 0.199 -0.780; O -4.030 3.749 2.195; H -3.728 3.297 1.368; H -4.974 3.920 2.060"}], "notes_on_the_results": {"doubts": ["[CrO₂(OH)₂]: CCSD's T1 diagnostic is large, at 0.036, so CCSD(T) is less sure than usual.", "[CrO₂(OH)₂]: Other clusters with outer waters were dropped as DFT relaxed them (in 6 attempts, a hydroxide or hydronium ion split off), so any that lasted may be untypical.", "[CrO₂(O₂)(H₂O)]: CCSD's T1 diagnostic is large, at 0.032, so CCSD(T) is less sure than usual."]}, "run_times": ["a search by a learned potential (OrbMol-v2, with a cheap continuum), with single points by B3LYP-D4 in C-PCM water in PySCF, 3 runs (3 to 13 atoms): 18 to 126 s each on 8 vCPUs (AMD EPYC, Intel Xeon).", "relaxation of the likeliest forms by B3LYP-D4 in C-PCM water, in PySCF, 4 runs (3 to 10 atoms): 17 to 197 s each on 4 vCPUs (AMD EPYC).", "a search by a learned potential (OrbMol-v2, with a cheap continuum), with single points and forces by B3LYP-D4 in C-PCM water in PySCF, 2 runs (13 to 14 atoms): 96 to 232 s each on 8 vCPUs (AMD EPYC, Intel Xeon).", "vibrations by B3LYP-D4 in C-PCM water, in PySCF, 5 runs (3 to 11 atoms): 5 to 229 s each on 4 vCPUs (AMD EPYC).", "def2-TZVPD single points in PySCF, in four functionals in SMD water, and in ωB97M-V also in C-PCM and a vacuum, 7 runs (3 to 11 atoms): 11 to 322 s each on 4 vCPUs (AMD EPYC).", "a search for forms with more bound waters by a learned potential (OrbMol-v2, with a cheap continuum), with single points by B3LYP-D4 in C-PCM water in PySCF (10 atoms): 20 s on 8 vCPUs (AMD EPYC).", "a search of outer waters by a learned potential (OrbMol-v2, with a cheap continuum), 7 runs (40 to 44 atoms): 416 to 834 s each on 32 vCPUs (AMD EPYC, Intel Xeon).", "relaxation with outer waters by B3LYP-D4 in C-PCM water, in PySCF, 11 runs (40 to 44 atoms): 251 to 2,884 s each on 16 vCPUs (AMD EPYC, Intel Xeon).", "a search of outer waters by a learned potential (OrbMol-v2, with a cheap continuum), with a closed-shell stand-in for the centre, 4 runs (43 to 44 atoms): 817 to 1,134 s each on 32 vCPUs (AMD EPYC).", "vibrations with outer waters by B3LYP-D4 in C-PCM water, in PySCF, 6 runs (40 to 44 atoms): 796 to 2,006 s each on 32 vCPUs (AMD EPYC, Intel Xeon).", "def2-TZVPD single points in PySCF, in three functionals in SMD water, 3 runs (43 to 44 atoms): 872 to 1,198 s each on 16 vCPUs (AMD EPYC, Intel Xeon).", "def2-TZVPD single points in PySCF, in three functionals in SMD water, 3 runs (40 atoms): 822 to 1,223 s each on 8 vCPUs (AMD EPYC).", "relaxation of the likeliest forms by B3LYP-D4 in C-PCM water, in PySCF (11 atoms): 176 s on 8 vCPUs (AMD EPYC)."]}